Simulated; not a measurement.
{"material": "Cmcm TiSi₂(010) on Pm-3m SrTl(100)", "family": "joints between two conductors", "design": {"substrate": "SrTl", "film": "TiSi2 Cmcm", "fit": 1}, "method": "One abrupt interface between two stoichiometric slabs in vacuum, at 0 K, with the film strained to the substrate. Each crystal was relaxed beforehand in r²SCAN+rVV10 in VASP. The learned potential PET-MAD ranked its faces and endings, and with D3 chose the arrangement, and but for a ferromagnet set the film's thinning and inner displacements and each slab's far face, which DFT holds as they are. r²SCAN+rVV10 in our DFT code (PAW, 480 eV, dipole correction) relaxed up to 6 Å on each side of the interface, and the same atoms of each slab alone, for up to three pairs of endings. The values are those of the pair with the highest work of separation less what its two cuts cost in the potential.", "check_against_measurements": {"summary": "The works were compared with published values for 30 pairs. The 6 pairs of solid elements, whose values rest on estimated surface energies, were 0.27 J/m² off (root mean square), but the 24 of a metal on a carbide, nitride or boride, mostly measured as liquid drops and then raised by 28% (the median by which the solid metals' calculated surface energies exceed their liquids' measured surface tensions), were 1.3 J/m² too high on average, and their differences hardly beat predicting none (1.15 against 1.26 J/m²). The work functions of 41 faces, nearly all of elements, were 0.31 eV off, and 0.11 eV too low on average. Works between other compounds, and the distance, are unchecked. About a fifth of the library was added after this comparison: most of its magnets, ordered alloys and semimetals, every crystal of over 24 atoms, and those with Pr, Nd or a noble gas.", "properties": {"work of separation": {"bar": "missed, with an error in a change of 1.18 J/m², against a bar of 0.45 and 1.44 for predicting no change", "least_change_taken_as_resolved": "1.45 J/m²"}, "contact potential": {"bar": "missed, with an error in a change of 0.41 eV, against a bar of 0.30 and 0.82 for predicting no change", "least_change_taken_as_resolved": "0.45 eV"}}}, "known_limit": "Where a line on other endings gives only their values, their warnings weren't printed. Such an ending may have a field, charge in its bands, next to no gap or rearranged atoms, as about half of those in a test of junctions did.", "warnings": ["Nothing tests whether the two crystals would react, or whether this interface could be grown. Other faces, endings or oxygen contents can give very different values."], "substrate": {"formula": "SrTl", "space_group": "Pm-3m", "lattice_lengths_A": [4.033, 4.033, 4.033], "face": "(100)", "cells_in_the_ending": 1, "outer_planes_before_relaxing": "Sr, Tl at 2.0 Å", "bare_work_function_eV": 2.81}, "film": {"formula": "TiSi2", "space_group": "Cmcm", "lattice_lengths_A": [3.522, 13.501, 3.563], "face": "(010)", "cells_in_the_ending": 1, "outer_planes_before_relaxing": "Si₂, Ti at 2.0 Å, Si at 2.6 Å", "bare_work_function_eV": 5.28}, "fit": "5 cells of TiSi₂(010) on 4 of SrTl(100), with [10-2] along [010], in 65.1 Å² and 84 atoms; the film is strained by +2.4% and +1.2% in the plane and −0.8% along its normal", "values": {"work_of_separation_J_per_m2": 2.07, "shortest_distance_across_A": 2.96, "contact_potential_eV": 2.47}, "standard_errors": {}, "definitions": {"work_of_separation_J_per_m2": "The energy to part the interface into two relaxed slabs, with the film still strained.", "shortest_distance_across_A": "The shortest distance between an atom of the substrate and one of the film.", "contact_potential_eV": "The film's work function less the substrate's, on the bare faces that join."}, "search": ["the learned potential PET-MAD, with D3's dispersion, relaxed 48 placings of 6 pairs of endings, and has a work of separation of 1.91 J/m² for this one", "SrTl ends, before relaxing and in one cell of its face, in Sr, Tl at 2.0 Å", "TiSi₂ ends, before relaxing and in one cell of its face, in Si₂, Ti at 2.0 Å, Si at 2.6 Å"], "other_endings": ["in the same DFT with SrTl ending in Tl, Sr at 2.0 Å and TiSi₂ ending in Ti, Si at 0.6 Å, Si at 2.2 Å, Ti at 2.8 Å, which ranks 0.12 J/m² behind: contact potential −0.35 eV and work of separation 1.86 J/m²", "in the same DFT with TiSi₂ ending in Si, Ti at 0.6 Å, Si₂ at 2.6 Å, which ranks 0.54 J/m² behind: contact potential +1.46 eV and work of separation 1.47 J/m²"], "bonding": "shortest distance across 2.96 Å (Si–Sr, the film's atom first); contacts within 1.17 times their covalent radii and 0.7 Å of both atoms' shortest: Si–Sr 20.0 per nm² at 2.96–3.54 Å", "structure": {"cell_A": [[8.066, 0.0, 0.0], [0.0, 8.066, 0.0], [0.0, 0.0, 38.4]], "symbols": "Tl Sr Tl Sr Tl Sr Tl Sr Tl Sr Tl Sr Tl Sr Tl Sr Tl Sr Tl Sr Tl Sr Tl Sr Ti Si Si Ti Si Si Ti Si Si Ti Si Si Ti Si Si Ti Si Si Ti Si Si Ti Si Si Ti Si Si Ti Si Si Ti Si Si Ti Si Si Ti Si Si Ti Si Si Ti Si Si Ti Si Si Ti Si Si Ti Si Si Ti Si Si Ti Si Si", "substrate_atoms": 24, "positions_from_the_learned_potential_A": [[2.03, 2.01, 7.26], [0.01, 0.0, 9.22], [2.02, 2.02, 11.18], [0.01, 8.05, 13.22], [1.96, 2.04, 15.21], [0.05, 7.99, 17.32], [2.03, 6.05, 7.26], [0.01, 4.03, 9.22], [2.02, 6.05, 11.18], [8.06, 4.04, 13.22], [2.06, 6.0, 15.2], [8.0, 4.07, 17.3], [6.06, 2.01, 7.26], [4.04, 0.0, 9.22], [6.05, 2.02, 11.18], [4.03, 0.01, 13.23], [6.11, 1.99, 15.21], [4.06, 0.04, 17.27], [6.06, 6.05, 7.26], [4.04, 4.03, 9.22], [6.05, 6.05, 11.18], [4.05, 4.01, 13.21], [6.02, 6.05, 15.19], [4.03, 3.95, 17.28], [4.08, 3.66, 31.14], [1.66, 4.47, 30.97], [3.27, 5.28, 29.25], [2.46, 2.86, 28.63], [4.07, 3.66, 26.68], [1.65, 4.47, 26.67], [3.27, 5.28, 24.7], [2.46, 2.86, 24.12], [2.47, 6.91, 22.56], [1.69, 4.5, 22.01], [3.27, 5.3, 20.03], [2.43, 2.85, 19.9], [0.85, 2.05, 31.14], [6.5, 2.86, 30.97], [0.04, 3.66, 29.25], [7.3, 1.24, 28.63], [0.85, 2.05, 26.68], [6.49, 2.86, 26.67], [0.04, 3.66, 24.7], [7.3, 1.23, 24.12], [7.32, 5.26, 22.55], [6.45, 2.83, 22.0], [0.05, 3.66, 20.23], [7.26, 1.31, 19.98], [5.69, 0.44, 31.14], [3.27, 1.24, 30.97], [4.88, 2.05, 29.25], [4.07, 7.7, 28.63], [5.69, 0.44, 26.68], [3.27, 1.25, 26.67], [4.88, 2.05, 24.7], [4.08, 7.7, 24.16], [4.07, 3.67, 22.54], [3.25, 1.28, 21.99], [4.87, 2.06, 19.93], [4.09, 7.67, 20.19], [2.46, 6.89, 31.14], [0.04, 7.7, 30.97], [1.66, 0.44, 29.25], [0.85, 6.08, 28.63], [2.46, 6.89, 26.68], [0.04, 7.7, 26.67], [1.66, 0.44, 24.7], [0.85, 6.09, 24.12], [0.84, 2.06, 22.55], [0.04, 7.69, 21.92], [1.72, 0.44, 19.99], [0.86, 6.05, 19.91], [7.3, 5.28, 31.14], [4.88, 6.08, 30.97], [6.5, 6.89, 29.25], [5.69, 4.47, 28.63], [7.3, 5.28, 26.68], [4.88, 6.08, 26.67], [6.5, 6.89, 24.7], [5.69, 4.47, 24.13], [5.68, 0.42, 22.55], [4.92, 6.06, 22.0], [6.45, 6.86, 19.91], [5.71, 4.46, 19.96]], "relaxed_positions_A": [[2.03, 2.01, 7.26], [0.01, 0.0, 9.22], [2.02, 2.02, 11.18], [0.01, 8.05, 13.22], [1.99, 2.02, 15.22], [0.06, 8.0, 17.3], [2.03, 6.05, 7.26], [0.01, 4.03, 9.22], [2.02, 6.05, 11.18], [8.07, 4.04, 13.23], [2.05, 6.02, 15.22], [8.0, 4.09, 17.29], [6.06, 2.01, 7.26], [4.04, 0.0, 9.22], [6.05, 2.02, 11.18], [4.03, 0.01, 13.24], [6.1, 2.0, 15.21], [4.07, 0.02, 17.27], [6.06, 6.05, 7.26], [4.04, 4.03, 9.22], [6.05, 6.05, 11.18], [4.04, 4.02, 13.23], [6.02, 6.06, 15.21], [4.02, 3.94, 17.3], [4.08, 3.67, 31.18], [1.66, 4.48, 31.02], [3.27, 5.28, 29.3], [2.46, 2.86, 28.68], [4.07, 3.67, 26.73], [1.65, 4.48, 26.72], [3.27, 5.28, 24.75], [2.47, 2.87, 24.17], [2.47, 6.91, 22.58], [1.68, 4.5, 22.08], [3.27, 5.31, 20.05], [2.44, 2.87, 19.93], [0.85, 2.06, 31.18], [6.5, 2.86, 31.02], [0.04, 3.67, 29.3], [7.3, 1.25, 28.68], [0.85, 2.06, 26.73], [6.49, 2.86, 26.72], [0.04, 3.67, 24.75], [7.3, 1.24, 24.17], [7.31, 5.27, 22.57], [6.47, 2.84, 22.06], [0.05, 3.66, 20.23], [7.27, 1.32, 19.97], [5.69, 0.44, 31.18], [3.27, 1.25, 31.02], [4.88, 2.06, 29.3], [4.07, 7.7, 28.68], [5.69, 0.44, 26.73], [3.27, 1.25, 26.72], [4.88, 2.06, 24.75], [4.08, 7.7, 24.18], [4.07, 3.67, 22.55], [3.25, 1.27, 22.06], [4.87, 2.07, 19.97], [4.08, 7.68, 20.2], [2.46, 6.9, 31.18], [0.04, 7.7, 31.02], [1.66, 0.44, 29.3], [0.85, 6.09, 28.68], [2.46, 6.9, 26.73], [0.04, 7.7, 26.72], [1.66, 0.44, 24.75], [0.85, 6.09, 24.17], [0.84, 2.06, 22.58], [0.04, 7.7, 21.99], [1.72, 0.46, 19.98], [0.87, 6.06, 19.9], [7.3, 5.28, 31.18], [4.88, 6.09, 31.02], [6.5, 6.9, 29.3], [5.69, 4.48, 28.68], [7.3, 5.28, 26.73], [4.88, 6.09, 26.72], [6.5, 6.9, 24.75], [5.69, 4.47, 24.16], [5.68, 0.43, 22.57], [4.91, 6.07, 22.07], [6.45, 6.88, 19.93], [5.71, 4.47, 19.97]], "largest_force_eV_per_A": 0.039}, "run_times": ["structure search with the learned potential PET-MAD and D3 (84 atoms): 124 s on 16 vCPUs (AMD EPYC).", "r²SCAN+rVV10 relaxation of a slab in our DFT code, 6 runs (60 to 84 atoms): 30 to 81 s each on 16 vCPUs (AMD EPYC).", "r²SCAN+rVV10 single point of a slab in our DFT code, 6 runs (60 to 84 atoms): 33 to 208 s each on 16 vCPUs (AMD EPYC, Intel Xeon).", "r²SCAN+rVV10 relaxation of a slab in our DFT code, 2 runs (24 atoms): 43 to 62 s each on 16 vCPUs (AMD EPYC).", "r²SCAN+rVV10 single point of a slab in our DFT code, 2 runs (24 atoms): 40 to 53 s each on 16 vCPUs (AMD EPYC)."]}